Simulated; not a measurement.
{"formula": "Mg2TiGeN4", "space_group": "Pmn2_1", "property": "band gap under pressure", "method": {"name": "r²SCAN, from cells of slightly less and more volume with the shape and atoms relaxed, at 0 K", "program": "dft", "known_error": "In our tests of r²SCAN on nine mostly stiff crystals without moments, the gap's dE/d ln V was on average 1.0 eV from the measured one and its dE/dP 7 meV per GPa, though a soft crystal's error per GPa can be many times that."}, "notes": ["The remaining notes are on the crystal's structure and ground state.", "The gap in r²SCAN is typically 20 to 30% too narrow, by our tests."], "structure": {"cell": {"a": 6.505, "b": 5.762, "c": 5.15}, "sites": [["Mg", "4b", 0.2491, 0.1693, 0], ["Ti", "2a", 0, 0.3417, 0.4941], ["Ge", "2a", 0, 0.6644, 0.991], ["N", "2a", 0, 0.3636, 0.1252], ["N", "2a", 0, 0.6479, 0.6289], ["N", "4b", 0.2439, 0.8161, 0.0894]], "relaxed_in": "r²SCAN", "starting_structure": "a calculated one from the Alexandria database"}, "values": {"gap_slope_with_pressure_meV_per_GPa": 17.8, "gap_slope_with_log_volume_eV": -2.74, "least_direct_gap_slope_with_log_volume_eV": -2.81, "hydrostatic_bulk_modulus_GPa": 153}, "ground_state": {"method": "r²SCAN", "program": "dft", "energy_above_hull_meV_per_atom": 80, "band_gap_eV": 3.07, "magnetic_order": "none"}, "notes_on_the_results": {"notes": ["With 2% less and more volume (steps of 0.02 in ln V), and the shape and atoms relaxed, the pressure changes by +3.18 and −2.95 GPa, which is a bulk modulus of 153 GPa. Each 1% of volume changes a by 0.26%, b by 0.29% and c by 0.44%.", "The r²SCAN gap changes by +55 meV when squeezed and by −55 meV when stretched, so dE/d ln V is −2.74 eV and dE/dP is 17.8 meV per GPa.", "The least direct gap changes by +56 meV when squeezed and by −56 meV when stretched, so its dE/d ln V is −2.81 eV and its dE/dP is 18.3 meV per GPa."]}, "run_times": {"this_property": ["r²SCAN relaxation in a fixed cell, 8 runs (16 atoms, 200 k-points): from 8 s (2 steps) to 22 s (5 steps) on 16 vCPUs (AMD EPYC), summing to 1.7 min.", "r²SCAN single point with band energies, 3 runs (16 atoms, 48 k-points, bands at 45 k-points): 11 s each on 4 vCPUs (AMD EPYC), summing to 33 s.", "Together these used 29 vCPU-minutes."]}}